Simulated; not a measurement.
{"formula": "Tl2PuO2Cl4", "space_group": "C2/m", "property": "effective masses", "method": {"name": "r²SCAN+rVV10 without spin–orbit coupling or phonons, as the bare bands' conductivity masses, averaged over each edge's carriers at 300 K", "program": "The DFT code and BoltzTraP2 26.3.1", "known_error": "We have no test on magnets or on bands as narrow as its electrons', whose masses depend strongly on the functional, and whose real carriers often hop as small polarons."}, "notes": ["A carrier's mass is the harmonic mean over directions.", "The distance to the next band is the least at one k-point, among the states within 0.1 eV of the edge.", "A density-of-states mass is that of one band with both spins which would hold as many carriers.", "The moments are held in their order, which a real crystal may have lost at 300 K. Another order, even of nearly the same energy, can halve or double a heavy mass.", "Values are capped at 50 mₑ. A heavier mass is only rough, and the interpolation's noise can make it far too light.", "In reality an actinide's 5f bands are much changed by spin–orbit coupling and by correlation, which are left out, so the figures for any edge that is made of them are only a rough guide.", "Coordinates of k are in the reciprocal axes of the conventional cell.", "The remaining notes are on the crystal's structure and ground state.", "A partly filled 5f shell has several states in r²SCAN, and a calculation can end in one that is up to 0.1 eV per atom above the lowest, with another gap and another ranking of the magnetic orders.", "r²SCAN puts the filled 5f levels of plutonium too high and the empty ones too low, so the real gap may be much wider than r²SCAN's, as it was by 1.5 to 2 eV in our tests of three dioxides.", "r²SCAN+rVV10 can choose the wrong magnetic order, or give one to a crystal that really has none."], "caution": "Some of these results are doubtful; see the notes after them.", "values": {"electron_mass_mₑ": 20, "electron_masses_by_direction_mₑ": {"along b": 7.4, "at 21° from [101]": "over 50", "at 18° from [10−1]": "over 50"}, "electron_density_of_states_mass_mₑ": 12, "effective_density_of_conduction_states_at_300_K_per_cm3": 1.1e+21, "conduction_bottom_at": "near k = (0, 0.52, 0)", "distance_to_the_next_conduction_band_of_its_spin_eV": 0.15, "distance_to_the_conduction_bottom_of_the_other_spin_eV": 0.29, "hole_mass_mₑ": 2.1, "hole_masses_by_direction_mₑ": {"at 8° from a": 1.2, "at 8° from the normal to the ab plane": 2.4, "along b": 4.1}, "hole_density_of_states_mass_mₑ": 3.1, "effective_density_of_valence_states_at_300_K_per_cm3": 1.4e+20, "valence_top_at": "near k = (1, 0, 0.4)", "distance_to_the_next_valence_band_of_its_spin_eV": 0.0, "distance_to_the_valence_top_of_the_other_spin_eV": 0.03}, "structure": {"cell": {"a": 11.096, "b": 7.478, "c": 5.362, "beta": 84.8}, "sites": [["Tl", "4i", 0.3452, 0, 0.2836], ["Pu", "2a", 0, 0, 0], ["O", "4i", 0.1189, 0, 0.7656], ["Cl", "8j", 0.1152, 0.2585, 0.2266]], "relaxed_in": "r²SCAN+rVV10", "starting_structure": "a calculated one, made by putting other elements into a structure from the Materials Project or the Crystallography Open Database and relaxing it with the learned potential PET-OMat"}, "ground_state": {"method": "r²SCAN+rVV10", "program": "dft", "energy_above_hull_meV_per_atom": 76, "magnetic_order": "ferromagnetic", "kind_of_order_is_decided_in_this_method": false}, "notes_on_the_results": {"notes": ["Electrons, whose edge lies at a point near k = (0, 0.52, 0): 7.38 mₑ along b, 140 at 21° from [101] and 230 at 18° from [10−1], with a harmonic mean of 20.4. Their density-of-states mass, that of one band with both spins which would hold as many carriers as all their valleys do, is 12.2 mₑ. At the edge's own wavevector, the next band of its spin lies 0.28 eV higher. Among the states within 0.1 eV of the edge, that vertical distance falls to about 0.15 eV. The other spin's edge lies about 0.29 eV higher.", "The gap of these bands, 1.22 eV, is well under HSE06's, 2.13, so their edges may be other states than the real ones, or have other shapes.", "The remaining notes are on the crystal's structure and ground state.", "The ground state's moments on plutonium are the spins alone, without the orbital moments that spin–orbit coupling brings. The real moments on plutonium, and their order, may be quite different, or they may vanish.", "The magnetic order is undecided, since the lowest states are too close to rank with confidence.", "The gap depends on the order: in r²SCAN+rVV10 and on the same k-points, another state, with opposed spins and no net moment, has a gap that is 0.06 eV wider."]}, "run_times": {"this_property": ["r²SCAN+rVV10 single point with band energies, 6 runs (9 atoms, 252 k-points, spin-polarised): from 41 s (bands at 299 k-points) to 84 s (bands at 70 k-points) on 16 vCPUs, summing to 5.6 min.", "BoltzTraP2, band interpolation and Boltzmann transport (9 atoms, 9 bands, 591 irreducible k-points): 8 s on 4 vCPUs (Intel Xeon).", "Together these used 90 vCPU-minutes."]}}